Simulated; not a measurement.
{"formula": "ZnInGaO4", "space_group": "R3m", "property": "point defect", "of": {"defect": "As on Zn's site"}, "method": {"name": "HSE06 supercell at one k-point, with the atoms relaxed from where r²SCAN left them after a search in PBEsol, and corrected for its size, with r²SCAN's changes of energy in a larger supercell of 175 atoms", "program": "VASP 6.6.1, with our DFT code for the band gap and the permittivities, and pydefect 0.10.1 for the correction", "known_error": "This sort of defect wasn't checked systematically, but donors' levels deeper than 0.1 eV were 0.3 eV from measured ones on average, and anion vacancies' 0.5 eV; those tests had no larger supercell and no relaxation in the hybrid. This method failed a later check on impurities of many sorts, though it would have passed without the cases in Ge. It missed 11 of 52 measured levels, and we allowed at most a fifth. With each missed one put at a band edge, it was off by 17% of the gap on average, and a guess of mid-gap by 24%. That leaves out 54 more, which it hadn't settled or hadn't been run for. Of the 33 in hosts other than Ge it missed 2, and was off by 9%, against that guess's 24%."}, "notes": ["Charges from +3 to +1 were calculated, in a supercell of 63 atoms whose images lie 9.9 Å apart. There, at one mean-value k-point, away from Γ, VASP relaxed twelve defect structures with PBEsol, and then, with r²SCAN, the best at each charge that the defect held. A relaxation stops, often at its first step in the second functional, once it is predicted to gain under 4 meV more in the first or 8 meV in the second, and that gain is counted. One that runs out of steps may have up to 50 meV left. The size correction (after Kumagai and Oba) uses a static permittivity of 9.4 to 13.0 by axis.", "Only the nearest neighbours are listed, so longer bonds may be left out.", "The remaining notes are on the crystal's structure and ground state.", "The gap of an oxide of Zn, Cd, In or tetravalent Sn in r²SCAN is often half the real one."], "caution": "Some of these results are doubtful; see the notes after them.", "values": {"host_band_gap_eV": 3.03, "stable_charges": null, "transition_levels": [{"charges": "+3/+1", "above_valence_band_eV": null, "below_conduction_band_eV": null}, {"charges": "+1/0", "above_valence_band_eV": null, "below_conduction_band_eV": null}]}, "structure": {"cell": {"a": 3.311, "c": 25.764}, "sites": [["Zn", "3a", 0, 0, 0], ["In", "3a", 0, 0, 0.2157], ["Ga", "3a", 0, 0, 0.4316], ["O", "3a", 0, 0, 0.0977], ["O", "3a", 0, 0, 0.3553], ["O", "3a", 0, 0, 0.5074], ["O", "3a", 0, 0, 0.9235]], "relaxed_in": "r²SCAN", "starting_structure": "a calculated one from the Materials Project"}, "ground_state": {"method": "r²SCAN", "program": "our DFT code", "energy_above_hull_meV_per_atom": 22, "magnetic_order": "none"}, "notes_on_the_results": {"notes": ["VASP then relaxed the perfect cell and three of the defect's structures in HSE06, on the same lattice. The perfect cell's atoms moved by up to 0.02 Å, which gained 0.02 eV, and the defect's structures were given the same moves beforehand. The valence-band top is the perfect cell's highest level, moved by r²SCAN's step from its k-point to the true top. The gap of 3.03 eV is HSE06's by our DFT code on r²SCAN's structure, plus the 0.02 eV by which relaxing widened it at the cell's k-point.", "The study in r²SCAN has these doubts. Whether a charge more negative than +2 is stable isn't known, since that turns on an energy that this method can't give. The hybrid started only from its structures, so a level beside a charge of 0 isn't settled here either.", "With r²SCAN, VASP also relaxed the states that are stable or nearly so in a larger supercell, of 175 atoms whose images lie 12.8 Å apart, and corrected them likewise. That changed their energies by −0.22 eV at +3 and +0.08 eV at +1. HSE06 wasn't run in that cell, and its energies at those charges are given the same changes.", "As the Fermi level rises through the gap, the defect's charge seems to go from +3 to +1, then 0. (+3/+1) isn't settled: at a charge of +2, the search for a trapped electron found only one that has at most a quarter of its orbital on any one atom, and whose depth this method can't give. Such a carrier can still be a small polaron that one atom shares with its neighbours. By r²SCAN or r²SCAN+rVV10, with the self-interaction taken out, most that we examined had over two thirds of their orbital on seven atoms. Whatever that state's energy, the charges +3 and +1 cross 2.55 eV above the valence-band top and 0.47 eV below the conduction-band bottom. The charge of +1 may not be stable at all, since the state at a charge of +2 may lie lower. (+1/0) is shallow: no supercell had that charge, and a hydrogen-like model with a calculated band mass of 0.23 free-electron masses binds it by roughly 0.029 eV. No negative state was found to be stable in the gap.", "Counting from the valence-band top, the study from r²SCAN's energies, in HSE06's gap of 3.01 eV on r²SCAN's structure, has (+3/+1) unsettled at 2.44 eV; (+1/0) shallow, about 0.029 eV from the conduction-band bottom by a hydrogen-like model. Not all of that study's levels are settled.", "At a charge of +3, it has 4 O at 1.71 Å, where Zn had 4 O at 1.99 Å. At a charge of +1, it has 3 O at 1.84 Å, where Zn had 4 O at 1.99 Å (of which 1 O is now 2.56 Å away).", "In HSE06 some of the charge is in a band at a charge of +2, so that state is left out.", "The defect's own relaxation in HSE06 gained 0.07 eV at +3 and 0.05 eV at +1.", "No run was made at a charge of 0, so a deeper state there isn't ruled out. No run was made at a negative charge, since the search stops where PBEsol shows no level of the defect's own for more electrons, so such a state isn't ruled out.", "These further numbers aren't settled. A state at a charge of +2 isn't counted, since some of the charge is in a band. If it is counted, then by HSE06's own states, at +3, +2 and +1, (+3/+2) lies 0.00 eV inside the conduction band. The energy of an electron in a wide orbital depends on the cell. At its one k-point, the perfect crystal's lowest empty level lies 0.98 eV above the conduction-band bottom, and the electron gains up to 0.18 eV by exchange with itself.", "HSE06 often makes so wide a gap too narrow, by a few tenths of an eV or, in the widest, by over 2 eV, so levels may lie further from one edge or both than is given, and one just inside the true gap may be missed.", "No functional gave this defect settled charges or levels, so there are none to compare. The defect wasn't calculated in DD-RSH-CAM.", "Across a series of dopants on Zn's site in this crystal, r²SCAN, HSE06 and DD-RSH-CAM mostly agree on the trend of the levels that all three give as values. Among 15 dopants, 74 pairs of those levels have the same charges and lie at least 5% of the gap apart in some functional, and all three put 62 of these pairs in the same order. That leaves out any level that one of them doesn't settle, on which they may agree less. On whether a dopant can turn positive, negative, both or neither anywhere in the gap, they agree for 13 of the 15 whose stable charges all three give."]}, "run_times": {"this_property": ["Our DFT code, r²SCAN single point (7 atoms, 121 k-points): 4 s on 4 vCPUs (AMD EPYC).", "Our DFT code, HSE06 single point with band energies (7 atoms, 121 k-points, bands at 3 k-points): 31 s on 16 vCPUs (AMD EPYC).", "Our DFT code, r²SCAN single point with band energies (7 atoms, 432 k-points, bands at 4 k-points): 5 s on 4 vCPUs (AMD EPYC).", "Our DFT code, r²SCAN DFPT Γ-point phonons, permittivity and Born charges with their ground state (7 atoms, 256 k-points, further k-points of its own for the field's response): 15 s on 16 vCPUs (AMD EPYC).", "pydefect, finite-size charge corrections, 23 runs: 2 to 4 s each on 4 vCPUs (AMD EPYC), summing to 65 s.", "Its runs, timed or not, include those on the perfect crystal, and the semilocal search for the defect's structures."]}}